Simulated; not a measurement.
{"material": "amorphous Si₀.₈Y₀.₂O₁.₉ on GaN", "family": "amorphous insulators on GaN and silicon carbide", "design": {"channel": "GaN", "host": "Si", "guest": "Y", "share": 0.2, "nitrogen": 0}, "what": "one periodic stack of amorphous Si₀.₈Y₀.₂O₁.₉ and GaN(0001), with two interfaces", "formula": "Ga120Y8H18N120O85Si32", "method": "Quenched from the melt with the learned potential PET-MAD, and partly relaxed in r²SCAN with the channel's inner planes held. The barriers use this stack's line-up, HSE06 edges for the channel, and dielectric-dependent PBE0 edges for the vibrating glass. The channel is two mirrored halves, whose backs are capped with hydrogen and face each other across a gap.", "check_against_measurements": {"summary": "Barriers for holes were compared with 18 photoemission values from three groups, mostly of simple oxides on GaN. A change of insulator within one group's values was 0.63 eV off, against 1.03 eV for predicting no change, but among the metal oxides alone it was hardly better than predicting no change. Barriers for electrons failed the same check (1.6 eV off, no better than no change), and oxynitrides, the interface's own dipole and the other properties are unchecked.", "properties": {"barrier for holes": {"bar": "missed, with an error in a change of 0.63 eV, where 0.5 was allowed and predicting no change gives 1.03", "least_change_taken_as_resolved": "0.65 eV"}}, "failed": {"barrier for electrons": "an error in a change of 1.63 eV, against a bar of 0.50 and 1.60 for predicting no change"}}, "known_limit": "Against 12 measured cases on GaN and SiC, ten of this method's conduction edges were within about 0.8 eV, as often high as low. MgO's was about 3 eV too low, and that of an oxide of Al and Ti 1.5 eV too high. So a change in the barrier for electrons between insulators was no better than predicting none.", "caveats": ["By our own rule, a cell is partly crystallised if its cations' strongest Bragg peak is over half a perfect crystal's. Glassy ones have 0.15 to 0.4 of it, and some lie between.", "The hybrid's gaps of these glasses can miss those of real films by about 2 eV either way. Silica's is 9.9 eV against a measured 8.9 (Afanas'ev and Stesmans, 2000), and MgO's barriers on GaN are 2.3 eV for holes and 0.1 for electrons, against a measured 1.2 and 2.8 (Supardan and colleagues, 2019)."], "against_photoemission": "This very pair wasn't compared. In the check's SiO₂ on GaN, the barrier for holes is within 0.1 eV of the median of 2 series of measurements (whose values span 1.2 eV). This design may miss by another amount.", "quench_ps": 13.8, "partly_crystallised": false, "strongest_bragg_peak_of_the_cations": 0.205, "barriers_ev": {"electrons": 3.442, "holes": 1.949}, "r2scan_gap_at_one_k_point_ev": 1.9, "largest_force_left_ev_angstrom": 0.264, "structure_from_learned_potential": {"lattice_angstrom": [[9.567, 5.524, 0.0], [-9.567, 5.524, 0.0], [0.0, 0.0, 47.621]], "sites_fractional": [["Ga", 0.0003, 0.5055, 0.5878], ["Ga", 0.1668, 0.8348, 0.5879], ["Ga", 0.0088, 0.0076, 0.5905], ["Ga", 0.17, 0.3371, 0.5889], ["Ga", 0.3333, 0.663, 0.5903], ["Ga", 0.3401, 0.1702, 0.5871], ["Ga", 0.5, 0.5015, 0.5951], ["Ga", 0.6709, 0.8398, 0.5896], ["Ga", 0.4964, 0.9987, 0.5822], ["Ga", 0.6718, 0.337, 0.5895], ["Ga", 0.8397, 0.6787, 0.5882], ["Ga", 0.8333, 0.1661, 0.5834], ["N", 0.1678, 0.6667, 0.5746], ["N", 0.3322, 0.9985, 0.5737], ["N", 0.1733, 0.173, 0.5751], ["N", 0.338, 0.5012, 0.5767], ["N", 0.4985, 0.8319, 0.5763], ["N", 0.5092, 0.3394, 0.5756], ["N", 0.6647, 0.6681, 0.5776], ["N", 0.8399, 0.0034, 0.5749], ["N", 0.6654, 0.165, 0.575], ["N", 0.8353, 0.5076, 0.5756], ["N", 0.0065, 0.8436, 0.5746], ["N", 0.9988, 0.3366, 0.576], ["Ga", 0.1672, 0.6669, 0.5343], ["Ga", 0.3313, 0.9997, 0.5331], ["Ga", 0.1671, 0.1671, 0.5346], ["Ga", 0.3354, 0.5001, 0.5356], ["Ga", 0.4993, 0.8308, 0.5343], ["Ga", 0.5016, 0.3355, 0.5352], ["Ga", 0.6649, 0.6649, 0.5359], ["Ga", 0.8347, 0.9988, 0.534], ["Ga", 0.6666, 0.168, 0.5332], ["Ga", 0.8335, 0.5015, 0.5346], ["Ga", 0.0009, 0.835, 0.5343], ["Ga", 0.0018, 0.3353, 0.534], ["N", 0.0, 0.5, 0.5212], ["N", 0.1667, 0.8333, 0.5212], ["N", 0.0, 0.0, 0.5212], ["N", 0.1667, 0.3333, 0.5212], ["N", 0.3333, 0.6667, 0.5212], ["N", 0.3333, 0.1667, 0.5212], ["N", 0.5, 0.5, 0.5212], ["N", 0.6667, 0.8333, 0.5212], ["N", 0.5, 0.0, 0.5212], ["N", 0.6667, 0.3333, 0.5212], ["N", 0.8333, 0.6667, 0.5212], ["N", 0.8333, 0.1667, 0.5212], ["Ga", 0.0, 0.5, 0.4801], ["Ga", 0.1667, 0.8333, 0.4801], ["Ga", 0.0, 0.0, 0.4801], ["Ga", 0.1667, 0.3333, 0.4801], ["Ga", 0.3333, 0.6667, 0.4801], ["Ga", 0.3333, 0.1667, 0.4801], ["Ga", 0.5, 0.5, 0.4801], ["Ga", 0.6667, 0.8333, 0.4801], ["Ga", 0.5, 0.0, 0.4801], ["Ga", 0.6667, 0.3333, 0.4801], ["Ga", 0.8333, 0.6667, 0.4801], ["Ga", 0.8333, 0.1667, 0.4801], ["N", 0.1667, 0.6667, 0.4667], ["N", 0.3333, 1.0, 0.4667], ["N", 0.1667, 0.1667, 0.4667], ["N", 0.3333, 0.5, 0.4667], ["N", 0.5, 0.8333, 0.4667], ["N", 0.5, 0.3333, 0.4667], ["N", 0.6667, 0.6667, 0.4667], ["N", 0.8333, 1.0, 0.4667], ["N", 0.6667, 0.1667, 0.4667], ["N", 0.8333, 0.5, 0.4667], ["N", 0.0, 0.8333, 0.4667], ["N", 1.0, 0.3333, 0.4667], ["Ga", 0.1667, 0.6667, 0.4256], ["Ga", 0.3333, 1.0, 0.4256], ["Ga", 0.1667, 0.1667, 0.4256], ["Ga", 0.3333, 0.5, 0.4256], ["Ga", 0.5, 0.8333, 0.4256], ["Ga", 0.5, 0.3333, 0.4256], ["Ga", 0.6667, 0.6667, 0.4256], ["Ga", 0.8333, 1.0, 0.4256], ["Ga", 0.6667, 0.1667, 0.4256], ["Ga", 0.8333, 0.5, 0.4256], ["Ga", 0.0, 0.8333, 0.4256], ["Ga", 1.0, 0.3333, 0.4256], ["N", 0.0, 0.5, 0.4121], ["N", 0.1667, 0.8333, 0.4121], ["N", 0.0, 0.0, 0.4121], ["N", 0.1667, 0.3333, 0.4121], ["N", 0.3333, 0.6667, 0.4121], ["N", 0.3333, 0.1667, 0.4121], ["N", 0.5, 0.5, 0.4121], ["N", 0.6667, 0.8333, 0.4121], ["N", 0.5, 0.0, 0.4121], ["N", 0.6667, 0.3333, 0.4121], ["N", 0.8333, 0.6667, 0.4121], ["N", 0.8333, 0.1667, 0.4121], ["Ga", 0.0, 0.5, 0.371], ["Ga", 0.1667, 0.8333, 0.371], ["Ga", 0.0, 0.0, 0.371], ["Ga", 0.1667, 0.3333, 0.371], ["Ga", 0.3333, 0.6667, 0.371], ["Ga", 0.3333, 0.1667, 0.371], ["Ga", 0.5, 0.5, 0.371], ["Ga", 0.6667, 0.8333, 0.371], ["Ga", 0.5, 0.0, 0.371], ["Ga", 0.6667, 0.3333, 0.371], ["Ga", 0.8333, 0.6667, 0.371], ["Ga", 0.8333, 0.1667, 0.371], ["N", 0.1667, 0.6667, 0.3576], ["N", 0.3333, 1.0, 0.3576], ["N", 0.1667, 0.1667, 0.3576], ["N", 0.3333, 0.5, 0.3576], ["N", 0.5, 0.8333, 0.3576], ["N", 0.5, 0.3333, 0.3576], ["N", 0.6667, 0.6667, 0.3576], ["N", 0.8333, 1.0, 0.3576], ["N", 0.6667, 0.1667, 0.3576], ["N", 0.8333, 0.5, 0.3576], ["N", 0.0, 0.8333, 0.3576], ["N", 1.0, 0.3333, 0.3576], ["H", 0.3333, 1.0, 0.3362], ["H", 0.1667, 0.1667, 0.3362], ["H", 0.3333, 0.5, 0.3362], ["H", 0.5, 0.8333, 0.3362], ["H", 0.6667, 0.6667, 0.3362], ["H", 0.6667, 0.1667, 0.3362], ["H", 0.8333, 0.5, 0.3362], ["H", 0.0, 0.8333, 0.3362], ["H", 1.0, 0.3333, 0.3362], ["Ga", 0.9954, 0.4947, 0.9984], ["Ga", 0.1665, 0.8319, 0.0049], ["Ga", 0.0024, 0.9979, 0.9988], ["Ga", 0.1662, 0.3253, 0.9999], ["Ga", 0.3487, 0.663, 0.001], ["Ga", 0.3349, 0.1674, 0.0024], ["Ga", 0.4997, 0.5046, 0.9976], ["Ga", 0.6767, 0.8374, 0.0001], ["Ga", 0.5038, 0.9974, 0.998], ["Ga", 0.6649, 0.3311, 0.0031], ["Ga", 0.8278, 0.661, 0.9993], ["Ga", 0.8337, 0.1678, 0.9979], ["N", 0.172, 0.6638, 0.0099], ["N", 0.3356, 0.998, 0.0125], ["N", 0.1674, 0.1619, 0.0149], ["N", 0.3285, 0.4895, 0.0146], ["N", 0.507, 0.8361, 0.0137], ["N", 0.5, 0.3337, 0.0144], ["N", 0.666, 0.6657, 0.0138], ["N", 0.8425, 0.009, 0.0138], ["N", 0.6652, 0.1632, 0.0136], ["N", 0.8329, 0.4993, 0.014], ["N", 0.998, 0.828, 0.0132], ["N", 0.002, 0.3333, 0.0125], ["Ga", 0.1672, 0.6643, 0.0543], ["Ga", 0.3355, 0.0012, 0.0548], ["Ga", 0.1662, 0.1663, 0.055], ["Ga", 0.3329, 0.4973, 0.0547], ["Ga", 0.502, 0.8345, 0.0544], ["Ga", 0.5002, 0.3346, 0.0549], ["Ga", 0.6658, 0.6661, 0.0542], ["Ga", 0.8349, 0.0021, 0.0542], ["Ga", 0.667, 0.1655, 0.0543], ["Ga", 0.8334, 0.5007, 0.0547], ["Ga", 0.9979, 0.8331, 0.0547], ["Ga", 0.0001, 0.3324, 0.0536], ["N", 0.0, 0.5, 0.068], ["N", 0.1667, 0.8333, 0.068], ["N", 0.0, 0.0, 0.068], ["N", 0.1667, 0.3333, 0.068], ["N", 0.3333, 0.6667, 0.068], ["N", 0.3333, 0.1667, 0.068], ["N", 0.5, 0.5, 0.068], ["N", 0.6667, 0.8333, 0.068], ["N", 0.5, 0.0, 0.068], ["N", 0.6667, 0.3333, 0.068], ["N", 0.8333, 0.6667, 0.068], ["N", 0.8333, 0.1667, 0.068], ["Ga", 0.0, 0.5, 0.1091], ["Ga", 0.1667, 0.8333, 0.1091], ["Ga", 0.0, 0.0, 0.1091], ["Ga", 0.1667, 0.3333, 0.1091], ["Ga", 0.3333, 0.6667, 0.1091], ["Ga", 0.3333, 0.1667, 0.1091], ["Ga", 0.5, 0.5, 0.1091], ["Ga", 0.6667, 0.8333, 0.1091], ["Ga", 0.5, 0.0, 0.1091], ["Ga", 0.6667, 0.3333, 0.1091], ["Ga", 0.8333, 0.6667, 0.1091], ["Ga", 0.8333, 0.1667, 0.1091], ["N", 0.1667, 0.6667, 0.1225], ["N", 0.3333, 1.0, 0.1225], ["N", 0.1667, 0.1667, 0.1225], ["N", 0.3333, 0.5, 0.1225], ["N", 0.5, 0.8333, 0.1225], ["N", 0.5, 0.3333, 0.1225], ["N", 0.6667, 0.6667, 0.1225], ["N", 0.8333, 1.0, 0.1225], ["N", 0.6667, 0.1667, 0.1225], ["N", 0.8333, 0.5, 0.1225], ["N", 0.0, 0.8333, 0.1225], ["N", 1.0, 0.3333, 0.1225], ["Ga", 0.1667, 0.6667, 0.1636], ["Ga", 0.3333, 1.0, 0.1636], ["Ga", 0.1667, 0.1667, 0.1636], ["Ga", 0.3333, 0.5, 0.1636], ["Ga", 0.5, 0.8333, 0.1636], ["Ga", 0.5, 0.3333, 0.1636], ["Ga", 0.6667, 0.6667, 0.1636], ["Ga", 0.8333, 1.0, 0.1636], ["Ga", 0.6667, 0.1667, 0.1636], ["Ga", 0.8333, 0.5, 0.1636], ["Ga", 0.0, 0.8333, 0.1636], ["Ga", 1.0, 0.3333, 0.1636], ["N", 0.0, 0.5, 0.1771], ["N", 0.1667, 0.8333, 0.1771], ["N", 0.0, 0.0, 0.1771], ["N", 0.1667, 0.3333, 0.1771], ["N", 0.3333, 0.6667, 0.1771], ["N", 0.3333, 0.1667, 0.1771], ["N", 0.5, 0.5, 0.1771], ["N", 0.6667, 0.8333, 0.1771], ["N", 0.5, 0.0, 0.1771], ["N", 0.6667, 0.3333, 0.1771], ["N", 0.8333, 0.6667, 0.1771], ["N", 0.8333, 0.1667, 0.1771], ["Ga", 0.0, 0.5, 0.2182], ["Ga", 0.1667, 0.8333, 0.2182], ["Ga", 0.0, 0.0, 0.2182], ["Ga", 0.1667, 0.3333, 0.2182], ["Ga", 0.3333, 0.6667, 0.2182], ["Ga", 0.3333, 0.1667, 0.2182], ["Ga", 0.5, 0.5, 0.2182], ["Ga", 0.6667, 0.8333, 0.2182], ["Ga", 0.5, 0.0, 0.2182], ["Ga", 0.6667, 0.3333, 0.2182], ["Ga", 0.8333, 0.6667, 0.2182], ["Ga", 0.8333, 0.1667, 0.2182], ["N", 0.1667, 0.6667, 0.2316], ["N", 0.3333, 1.0, 0.2316], ["N", 0.1667, 0.1667, 0.2316], ["N", 0.3333, 0.5, 0.2316], ["N", 0.5, 0.8333, 0.2316], ["N", 0.5, 0.3333, 0.2316], ["N", 0.6667, 0.6667, 0.2316], ["N", 0.8333, 1.0, 0.2316], ["N", 0.6667, 0.1667, 0.2316], ["N", 0.8333, 0.5, 0.2316], ["N", 0.0, 0.8333, 0.2316], ["N", 1.0, 0.3333, 0.2316], ["H", 0.3333, 1.0, 0.253], ["H", 0.1667, 0.1667, 0.253], ["H", 0.3333, 0.5, 0.253], ["H", 0.5, 0.8333, 0.253], ["H", 0.6667, 0.6667, 0.253], ["H", 0.6667, 0.1667, 0.253], ["H", 0.8333, 0.5, 0.253], ["H", 0.0, 0.8333, 0.253], ["H", 1.0, 0.3333, 0.253], ["O", 0.2932, 0.6203, 0.7136], ["O", 0.3559, 0.1686, 0.7104], ["O", 0.4688, 0.8892, 0.8523], ["O", 0.3075, 0.4682, 0.7591], ["O", 0.9868, 0.637, 0.7197], ["Si", 0.5765, 0.555, 0.7169], ["O", 0.3019, 0.6393, 0.8275], ["O", 0.0873, 0.0126, 0.964], ["O", 0.1723, 0.815, 0.6257], ["Y", 0.3026, 0.3199, 0.8342], ["Si", 0.7805, 0.7759, 0.9451], ["Si", 0.6197, 0.7903, 0.6468], ["O", 0.8847, 0.8359, 0.9183], ["O", 0.0006, 0.6312, 0.8358], ["Si", 0.0212, 0.2482, 0.7378], ["O", 0.3654, 0.1403, 0.6232], ["Y", 0.7532, 0.7542, 0.8802], ["Si", 0.5854, 0.9671, 0.6915], ["Si", 0.3578, 0.814, 0.7681], ["O", 0.9979, 0.5362, 0.6292], ["O", 0.6162, 0.7139, 0.7232], ["Y", 0.1426, 0.5508, 0.859], ["O", 0.8164, 0.1986, 0.9604], ["O", 0.213, 0.6597, 0.7617], ["O", 0.1568, 0.9787, 0.7361], ["O", 0.0754, 0.4167, 0.738], ["O", 0.4882, 0.6985, 0.8803], ["Si", 0.8891, 0.7033, 0.7123], ["O", 0.5279, 0.9509, 0.9048], ["Y", 0.8744, 0.6214, 0.7997], ["O", 0.8035, 0.4518, 0.7722], ["O", 0.6364, 0.2545, 0.7147], ["O", 0.9988, 0.1944, 0.669], ["O", 0.2739, 0.4447, 0.8678], ["O", 0.1245, 0.7139, 0.8835], ["Si", 0.8734, 0.2093, 0.682], ["O", 0.3573, 0.1937, 0.9615], ["O", 0.5309, 0.8223, 0.6719], ["O", 0.9433, 0.7728, 0.6809], ["O", 0.5322, 0.4895, 0.8777], ["O", 0.3859, 0.7362, 0.9334], ["O", 0.4439, 0.4229, 0.8004], ["Si", 0.8098, 0.4055, 0.884], ["O", 0.3596, 0.9145, 0.7444], ["Y", 0.1152, 0.9184, 0.9093], ["Si", 0.8115, 0.3323, 0.949], ["Si", 0.6162, 0.8263, 0.7442], ["O", 0.8415, 0.0122, 0.812], ["O", 0.5, 0.6602, 0.6295], ["O", 0.882, 0.3563, 0.672], ["O", 0.8912, 0.2126, 0.716], ["O", 0.4733, 0.4128, 0.6293], ["Si", 0.0263, 0.8912, 0.7583], ["O", 0.6314, 0.9487, 0.7226], ["O", 0.7297, 0.8681, 0.7687], ["O", 0.9778, 0.8308, 0.8677], ["Y", 0.3448, 0.5741, 0.6696], ["Si", 0.7287, 0.8506, 0.8033], ["O", 0.652, 0.3267, 0.8708], ["O", 0.9286, 0.3945, 0.8678], ["O", 0.1759, 0.2905, 0.9622], ["O", 0.7745, 0.7408, 0.8135], ["Si", 0.4958, 0.1767, 0.6976], ["O", 0.7313, 0.5676, 0.7108], ["O", 0.5313, 0.4616, 0.9616], ["O", 0.5333, 0.4659, 0.7459], ["Si", 0.4112, 0.5309, 0.8865], ["Y", 0.8315, 0.4093, 0.7329], ["Si", 0.1573, 0.6769, 0.6393], ["Si", 0.5128, 0.3257, 0.8817], ["O", 0.9392, 0.4735, 0.9618], ["O", 0.2624, 0.6297, 0.6262], ["O", 0.5743, 0.8005, 0.815], ["O", 0.4699, 0.7633, 0.7604], ["O", 0.3803, 0.2265, 0.8634], ["O", 0.5044, 0.9811, 0.9603], ["O", 0.8772, 0.744, 0.6239], ["Si", 0.4033, 0.2646, 0.6456], ["O", 0.5087, 0.2538, 0.6677], ["O", 0.7684, 0.8829, 0.966], ["O", 0.8429, 0.5725, 0.8821], ["O", 0.1067, 0.2172, 0.8145], ["O", 0.1871, 0.6789, 0.6719], ["O", 0.0375, 0.775, 0.775], ["Si", 0.4294, 0.7944, 0.8239], ["O", 0.7159, 0.9206, 0.8738], ["O", 0.8995, 0.8165, 0.7348], ["O", 0.1465, 0.3371, 0.6268], ["O", 0.463, 0.0103, 0.6908], ["Si", 0.9843, 0.1095, 0.7949], ["O", 0.9568, 0.1891, 0.7681], ["Si", 0.191, 0.1642, 0.9492], ["O", 0.506, 0.3028, 0.9157], ["Si", 0.5559, 0.876, 0.8784], ["O", 0.2542, 0.2341, 0.6602], ["O", 0.2847, 0.9104, 0.9282], ["O", 0.1282, 0.201, 0.7252], ["Si", 0.99, 0.6914, 0.866], ["O", 0.7488, 0.3205, 0.6231], ["O", 0.8212, 0.6732, 0.9613], ["Si", 0.4636, 0.6469, 0.9388], ["Si", 0.2415, 0.1486, 0.7335], ["O", 0.3848, 0.8705, 0.7996], ["O", 0.6501, 0.3095, 0.9617], ["O", 0.6268, 0.7043, 0.9276], ["Si", 0.8446, 0.431, 0.6466], ["O", 0.1866, 0.137, 0.9165], ["O", 0.033, 0.0564, 0.6273], ["O", 0.7213, 0.0817, 0.6743], ["O", 0.4583, 0.6396, 0.9726], ["Si", 0.4055, 0.4018, 0.7683], ["Si", 0.8307, 0.6977, 0.6555], ["Si", 0.1067, 0.1977, 0.6453], ["O", 0.7125, 0.7378, 0.6635], ["Si", 0.4225, 0.9001, 0.9322], ["O", 0.3155, 0.2333, 0.7617], ["Si", 0.513, 0.3214, 0.9489], ["Si", 0.2365, 0.5461, 0.744], ["O", 0.7971, 0.3494, 0.916], ["Y", 0.2143, 0.7842, 0.7136], ["O", 0.7014, 0.9171, 0.6251], ["O", 0.4644, 0.5001, 0.6921], ["O", 0.0263, 0.0073, 0.7781], ["O", 0.3751, 0.5072, 0.9196], ["O", 0.7882, 0.5317, 0.6569]]}, "structure_after_r2scan": {"lattice_angstrom": [[9.567, 5.524, 0.0], [-9.567, 5.524, 0.0], [0.0, 0.0, 47.621]], "sites_fractional": [["Ga", 0.9974, 0.5029, 0.588], ["Ga", 0.1644, 0.8329, 0.5884], ["Ga", 0.0057, 0.0057, 0.59], ["Ga", 0.1672, 0.3346, 0.5899], ["Ga", 0.3317, 0.6608, 0.5912], ["Ga", 0.3378, 0.1683, 0.5879], ["Ga", 0.4943, 0.501, 0.5972], ["Ga", 0.6688, 0.837, 0.5894], ["Ga", 0.4945, 0.997, 0.5827], ["Ga", 0.6692, 0.3339, 0.5893], ["Ga", 0.8363, 0.6759, 0.5888], ["Ga", 0.8302, 0.165, 0.5841], ["N", 0.1655, 0.6648, 0.575], ["N", 0.3299, 0.9966, 0.574], ["N", 0.1711, 0.1717, 0.5754], ["N", 0.3336, 0.4982, 0.577], ["N", 0.4962, 0.8301, 0.5763], ["N", 0.5063, 0.3375, 0.5764], ["N", 0.6626, 0.6655, 0.5776], ["N", 0.8366, 0.0023, 0.575], ["N", 0.663, 0.163, 0.5745], ["N", 0.8331, 0.5053, 0.5758], ["N", 0.0031, 0.8407, 0.575], ["N", 0.997, 0.3345, 0.5764], ["Ga", 0.1672, 0.6668, 0.5347], ["Ga", 0.3311, 0.9996, 0.5334], ["Ga", 0.1672, 0.1674, 0.5349], ["Ga", 0.3349, 0.4996, 0.536], ["Ga", 0.4989, 0.8306, 0.5345], ["Ga", 0.5012, 0.3355, 0.5357], ["Ga", 0.6645, 0.6642, 0.5361], ["Ga", 0.8343, 0.9989, 0.5341], ["Ga", 0.6663, 0.1676, 0.5331], ["Ga", 0.8333, 0.5015, 0.5348], ["Ga", 0.0004, 0.8345, 0.5346], ["Ga", 0.0017, 0.335, 0.5343], ["N", 0.0, 0.5, 0.5212], ["N", 0.1667, 0.8333, 0.5212], ["N", 0.0, 0.0, 0.5212], ["N", 0.1667, 0.3333, 0.5212], ["N", 0.3333, 0.6667, 0.5212], ["N", 0.3333, 0.1667, 0.5212], ["N", 0.5, 0.5, 0.5212], ["N", 0.6667, 0.8333, 0.5212], ["N", 0.5, 0.0, 0.5212], ["N", 0.6667, 0.3333, 0.5212], ["N", 0.8333, 0.6667, 0.5212], ["N", 0.8333, 0.1667, 0.5212], ["Ga", 0.0, 0.5, 0.4801], ["Ga", 0.1667, 0.8333, 0.4801], ["Ga", 0.0, 0.0, 0.4801], ["Ga", 0.1667, 0.3333, 0.4801], ["Ga", 0.3333, 0.6667, 0.4801], ["Ga", 0.3333, 0.1667, 0.4801], ["Ga", 0.5, 0.5, 0.4801], ["Ga", 0.6667, 0.8333, 0.4801], ["Ga", 0.5, 0.0, 0.4801], ["Ga", 0.6667, 0.3333, 0.4801], ["Ga", 0.8333, 0.6667, 0.4801], ["Ga", 0.8333, 0.1667, 0.4801], ["N", 0.1667, 0.6667, 0.4667], ["N", 0.3333, 1.0, 0.4667], ["N", 0.1667, 0.1667, 0.4667], ["N", 0.3333, 0.5, 0.4667], ["N", 0.5, 0.8333, 0.4667], ["N", 0.5, 0.3333, 0.4667], ["N", 0.6667, 0.6667, 0.4667], ["N", 0.8333, 1.0, 0.4667], ["N", 0.6667, 0.1667, 0.4667], ["N", 0.8333, 0.5, 0.4667], ["N", 0.0, 0.8333, 0.4667], ["N", 1.0, 0.3333, 0.4667], ["Ga", 0.1667, 0.6667, 0.4256], ["Ga", 0.3333, 1.0, 0.4256], ["Ga", 0.1667, 0.1667, 0.4256], ["Ga", 0.3333, 0.5, 0.4256], ["Ga", 0.5, 0.8333, 0.4256], ["Ga", 0.5, 0.3333, 0.4256], ["Ga", 0.6667, 0.6667, 0.4256], ["Ga", 0.8333, 1.0, 0.4256], ["Ga", 0.6667, 0.1667, 0.4256], ["Ga", 0.8333, 0.5, 0.4256], ["Ga", 0.0, 0.8333, 0.4256], ["Ga", 1.0, 0.3333, 0.4256], ["N", 0.0, 0.5, 0.4121], ["N", 0.1667, 0.8333, 0.4121], ["N", 0.0, 0.0, 0.4121], ["N", 0.1667, 0.3333, 0.4121], ["N", 0.3333, 0.6667, 0.4121], ["N", 0.3333, 0.1667, 0.4121], ["N", 0.5, 0.5, 0.4121], ["N", 0.6667, 0.8333, 0.4121], ["N", 0.5, 0.0, 0.4121], ["N", 0.6667, 0.3333, 0.4121], ["N", 0.8333, 0.6667, 0.4121], ["N", 0.8333, 0.1667, 0.4121], ["Ga", 0.0, 0.5, 0.371], ["Ga", 0.1667, 0.8333, 0.371], ["Ga", 0.0, 0.0, 0.371], ["Ga", 0.1667, 0.3333, 0.371], ["Ga", 0.3333, 0.6667, 0.371], ["Ga", 0.3333, 0.1667, 0.371], ["Ga", 0.5, 0.5, 0.371], ["Ga", 0.6667, 0.8333, 0.371], ["Ga", 0.5, 0.0, 0.371], ["Ga", 0.6667, 0.3333, 0.371], ["Ga", 0.8333, 0.6667, 0.371], ["Ga", 0.8333, 0.1667, 0.371], ["N", 0.1667, 0.6667, 0.3576], ["N", 0.3333, 1.0, 0.3576], ["N", 0.1667, 0.1667, 0.3576], ["N", 0.3333, 0.5, 0.3576], ["N", 0.5, 0.8333, 0.3576], ["N", 0.5, 0.3333, 0.3576], ["N", 0.6667, 0.6667, 0.3576], ["N", 0.8333, 1.0, 0.3576], ["N", 0.6667, 0.1667, 0.3576], ["N", 0.8333, 0.5, 0.3576], ["N", 0.0, 0.8333, 0.3576], ["N", 1.0, 0.3333, 0.3576], ["H", 0.3333, 1.0, 0.3362], ["H", 0.1667, 0.1667, 0.3362], ["H", 0.3333, 0.5, 0.3362], ["H", 0.5, 0.8333, 0.3362], ["H", 0.6667, 0.6667, 0.3362], ["H", 0.6667, 0.1667, 0.3362], ["H", 0.8333, 0.5, 0.3362], ["H", 0.0, 0.8333, 0.3362], ["H", 1.0, 0.3333, 0.3362], ["Ga", 0.995, 0.4985, 0.9979], ["Ga", 0.175, 0.8383, 0.9943], ["Ga", 0.0048, 0.9983, 0.0003], ["Ga", 0.1641, 0.326, 0.0004], ["Ga", 0.3445, 0.6624, 0.0023], ["Ga", 0.3362, 0.1691, 0.0031], ["Ga", 0.5001, 0.5066, 0.9993], ["Ga", 0.6708, 0.8381, 0.0015], ["Ga", 0.5023, 0.0006, 0.9992], ["Ga", 0.664, 0.333, 0.003], ["Ga", 0.8303, 0.6681, 0.9989], ["Ga", 0.8326, 0.1692, 0.9972], ["N", 0.1713, 0.6675, 0.009], ["N", 0.3335, 0.9991, 0.0123], ["N", 0.1683, 0.1636, 0.0151], ["N", 0.3258, 0.4879, 0.0155], ["N", 0.5034, 0.838, 0.0145], ["N", 0.5005, 0.3354, 0.0148], ["N", 0.6682, 0.6692, 0.0144], ["N", 0.8429, 0.0099, 0.0135], ["N", 0.6664, 0.166, 0.0135], ["N", 0.8315, 0.5025, 0.0134], ["N", 0.0058, 0.8294, 0.0117], ["N", 0.9999, 0.3348, 0.0121], ["Ga", 0.1668, 0.6672, 0.0529], ["Ga", 0.3328, 0.9987, 0.0539], ["Ga", 0.1665, 0.1667, 0.0552], ["Ga", 0.3324, 0.4974, 0.0553], ["Ga", 0.5013, 0.8347, 0.0549], ["Ga", 0.5001, 0.3344, 0.0552], ["Ga", 0.6668, 0.6666, 0.0545], ["Ga", 0.8354, 0.0026, 0.0542], ["Ga", 0.6669, 0.1658, 0.0543], ["Ga", 0.8333, 0.5013, 0.0543], ["Ga", 0.0012, 0.8325, 0.0534], ["Ga", 0.9998, 0.3332, 0.0534], ["N", 0.0, 0.5, 0.068], ["N", 0.1667, 0.8333, 0.068], ["N", 0.0, 0.0, 0.068], ["N", 0.1667, 0.3333, 0.068], ["N", 0.3333, 0.6667, 0.068], ["N", 0.3333, 0.1667, 0.068], ["N", 0.5, 0.5, 0.068], ["N", 0.6667, 0.8333, 0.068], ["N", 0.5, 0.0, 0.068], ["N", 0.6667, 0.3333, 0.068], ["N", 0.8333, 0.6667, 0.068], ["N", 0.8333, 0.1667, 0.068], ["Ga", 0.0, 0.5, 0.1091], ["Ga", 0.1667, 0.8333, 0.1091], ["Ga", 0.0, 0.0, 0.1091], ["Ga", 0.1667, 0.3333, 0.1091], ["Ga", 0.3333, 0.6667, 0.1091], ["Ga", 0.3333, 0.1667, 0.1091], ["Ga", 0.5, 0.5, 0.1091], ["Ga", 0.6667, 0.8333, 0.1091], ["Ga", 0.5, 0.0, 0.1091], ["Ga", 0.6667, 0.3333, 0.1091], ["Ga", 0.8333, 0.6667, 0.1091], ["Ga", 0.8333, 0.1667, 0.1091], ["N", 0.1667, 0.6667, 0.1225], ["N", 0.3333, 1.0, 0.1225], ["N", 0.1667, 0.1667, 0.1225], ["N", 0.3333, 0.5, 0.1225], ["N", 0.5, 0.8333, 0.1225], ["N", 0.5, 0.3333, 0.1225], ["N", 0.6667, 0.6667, 0.1225], ["N", 0.8333, 1.0, 0.1225], ["N", 0.6667, 0.1667, 0.1225], ["N", 0.8333, 0.5, 0.1225], ["N", 0.0, 0.8333, 0.1225], ["N", 1.0, 0.3333, 0.1225], ["Ga", 0.1667, 0.6667, 0.1636], ["Ga", 0.3333, 1.0, 0.1636], ["Ga", 0.1667, 0.1667, 0.1636], ["Ga", 0.3333, 0.5, 0.1636], ["Ga", 0.5, 0.8333, 0.1636], ["Ga", 0.5, 0.3333, 0.1636], ["Ga", 0.6667, 0.6667, 0.1636], ["Ga", 0.8333, 1.0, 0.1636], ["Ga", 0.6667, 0.1667, 0.1636], ["Ga", 0.8333, 0.5, 0.1636], ["Ga", 0.0, 0.8333, 0.1636], ["Ga", 1.0, 0.3333, 0.1636], ["N", 0.0, 0.5, 0.1771], ["N", 0.1667, 0.8333, 0.1771], ["N", 0.0, 0.0, 0.1771], ["N", 0.1667, 0.3333, 0.1771], ["N", 0.3333, 0.6667, 0.1771], ["N", 0.3333, 0.1667, 0.1771], ["N", 0.5, 0.5, 0.1771], ["N", 0.6667, 0.8333, 0.1771], ["N", 0.5, 0.0, 0.1771], ["N", 0.6667, 0.3333, 0.1771], ["N", 0.8333, 0.6667, 0.1771], ["N", 0.8333, 0.1667, 0.1771], ["Ga", 0.0, 0.5, 0.2182], ["Ga", 0.1667, 0.8333, 0.2182], ["Ga", 0.0, 0.0, 0.2182], ["Ga", 0.1667, 0.3333, 0.2182], ["Ga", 0.3333, 0.6667, 0.2182], ["Ga", 0.3333, 0.1667, 0.2182], ["Ga", 0.5, 0.5, 0.2182], ["Ga", 0.6667, 0.8333, 0.2182], ["Ga", 0.5, 0.0, 0.2182], ["Ga", 0.6667, 0.3333, 0.2182], ["Ga", 0.8333, 0.6667, 0.2182], ["Ga", 0.8333, 0.1667, 0.2182], ["N", 0.1667, 0.6667, 0.2316], ["N", 0.3333, 1.0, 0.2316], ["N", 0.1667, 0.1667, 0.2316], ["N", 0.3333, 0.5, 0.2316], ["N", 0.5, 0.8333, 0.2316], ["N", 0.5, 0.3333, 0.2316], ["N", 0.6667, 0.6667, 0.2316], ["N", 0.8333, 1.0, 0.2316], ["N", 0.6667, 0.1667, 0.2316], ["N", 0.8333, 0.5, 0.2316], ["N", 0.0, 0.8333, 0.2316], ["N", 1.0, 0.3333, 0.2316], ["H", 0.3333, 1.0, 0.253], ["H", 0.1667, 0.1667, 0.253], ["H", 0.3333, 0.5, 0.253], ["H", 0.5, 0.8333, 0.253], ["H", 0.6667, 0.6667, 0.253], ["H", 0.6667, 0.1667, 0.253], ["H", 0.8333, 0.5, 0.253], ["H", 0.0, 0.8333, 0.253], ["H", 1.0, 0.3333, 0.253], ["O", 0.2633, 0.5867, 0.7119], ["O", 0.3262, 0.1323, 0.7105], ["O", 0.3947, 0.8426, 0.8527], ["O", 0.2721, 0.4318, 0.7572], ["O", 0.9576, 0.6084, 0.7211], ["Si", 0.5488, 0.5261, 0.7166], ["O", 0.2881, 0.5905, 0.8297], ["O", 0.077, 0.0124, 0.964], ["O", 0.1587, 0.8073, 0.6261], ["Y", 0.273, 0.3466, 0.8334], ["Si", 0.7548, 0.786, 0.9456], ["Si", 0.6023, 0.7687, 0.6458], ["O", 0.8558, 0.8568, 0.9189], ["O", 0.0038, 0.6594, 0.8396], ["Si", 0.9906, 0.2148, 0.7369], ["O", 0.35, 0.1277, 0.624], ["Y", 0.7302, 0.7641, 0.8811], ["Si", 0.562, 0.9409, 0.6904], ["Si", 0.3241, 0.7747, 0.7677], ["O", 0.9892, 0.5241, 0.6296], ["O", 0.5915, 0.6841, 0.7244], ["Y", 0.1371, 0.5728, 0.8639], ["O", 0.8128, 0.2067, 0.96], ["O", 0.1808, 0.6232, 0.76], ["O", 0.1252, 0.9454, 0.7365], ["O", 0.0419, 0.3831, 0.7361], ["O", 0.3683, 0.6671, 0.8883], ["Si", 0.8599, 0.6747, 0.7138], ["O", 0.415, 0.9158, 0.9071], ["Y", 0.8556, 0.6038, 0.8034], ["O", 0.7869, 0.4379, 0.775], ["O", 0.6081, 0.2243, 0.717], ["O", 0.9814, 0.1809, 0.6685], ["O", 0.2179, 0.4167, 0.8746], ["O", 0.1044, 0.7365, 0.89], ["Si", 0.8504, 0.1858, 0.6816], ["O", 0.354, 0.198, 0.9618], ["O", 0.5094, 0.7971, 0.6704], ["O", 0.9171, 0.7522, 0.6832], ["O", 0.5014, 0.5135, 0.8806], ["O", 0.3617, 0.7246, 0.9423], ["O", 0.4153, 0.4056, 0.7988], ["Si", 0.7953, 0.4275, 0.8849], ["O", 0.3304, 0.8815, 0.745], ["Y", 0.0745, 0.9, 0.9182], ["Si", 0.8038, 0.3384, 0.9485], ["Si", 0.5867, 0.7975, 0.7442], ["O", 0.8197, 0.9928, 0.8127], ["O", 0.4881, 0.6433, 0.6263], ["O", 0.863, 0.3356, 0.6724], ["O", 0.8596, 0.174, 0.7154], ["O", 0.457, 0.3979, 0.6305], ["Si", 0.9986, 0.8627, 0.7598], ["O", 0.6011, 0.9161, 0.7216], ["O", 0.6979, 0.8475, 0.7694], ["O", 0.9587, 0.8496, 0.871], ["Y", 0.3189, 0.5463, 0.6689], ["Si", 0.7036, 0.8326, 0.8038], ["O", 0.6394, 0.359, 0.8707], ["O", 0.9184, 0.4207, 0.8692], ["O", 0.1684, 0.2875, 0.9626], ["O", 0.7487, 0.7224, 0.8143], ["Si", 0.4718, 0.1499, 0.6984], ["O", 0.7035, 0.5386, 0.7112], ["O", 0.5328, 0.4666, 0.9629], ["O", 0.4983, 0.429, 0.7442], ["Si", 0.3564, 0.5135, 0.8919], ["Y", 0.8015, 0.3829, 0.736], ["Si", 0.1455, 0.6701, 0.6397], ["Si", 0.496, 0.3519, 0.8814], ["O", 0.9315, 0.4798, 0.9614], ["O", 0.2577, 0.6304, 0.6271], ["O", 0.5549, 0.7916, 0.8184], ["O", 0.4396, 0.7288, 0.7604], ["O", 0.3675, 0.2621, 0.8618], ["O", 0.4915, 0.9881, 0.961], ["O", 0.868, 0.7295, 0.6253], ["Si", 0.3878, 0.2499, 0.6469], ["O", 0.49, 0.2358, 0.6694], ["O", 0.7306, 0.8874, 0.9655], ["O", 0.8291, 0.5947, 0.8843], ["O", 0.0848, 0.2036, 0.8134], ["O", 0.1636, 0.6654, 0.6723], ["O", 0.0153, 0.752, 0.7774], ["Si", 0.3964, 0.7555, 0.8246], ["O", 0.6203, 0.8763, 0.8813], ["O", 0.867, 0.782, 0.7376], ["O", 0.1454, 0.3346, 0.6284], ["O", 0.4414, 0.986, 0.6903], ["Si", 0.9621, 0.089, 0.7949], ["O", 0.9291, 0.162, 0.7677], ["Si", 0.1882, 0.1648, 0.9497], ["O", 0.4933, 0.3185, 0.9152], ["Si", 0.4621, 0.8401, 0.8831], ["O", 0.2377, 0.2179, 0.6615], ["O", 0.2199, 0.8589, 0.9514], ["O", 0.0985, 0.1676, 0.7248], ["Si", 0.98, 0.7166, 0.869], ["O", 0.7414, 0.3086, 0.6227], ["O", 0.8195, 0.7003, 0.9611], ["Si", 0.446, 0.6382, 0.9426], ["Si", 0.2118, 0.1156, 0.7334], ["O", 0.3393, 0.8166, 0.8001], ["O", 0.6418, 0.3099, 0.9614], ["O", 0.6019, 0.6977, 0.9281], ["Si", 0.8352, 0.4163, 0.6468], ["O", 0.1841, 0.1235, 0.9177], ["O", 0.0206, 0.0513, 0.6268], ["O", 0.6986, 0.058, 0.6735], ["O", 0.4622, 0.6394, 0.9759], ["Si", 0.3729, 0.3695, 0.7672], ["Si", 0.8137, 0.6781, 0.6563], ["Si", 0.0948, 0.1884, 0.6458], ["O", 0.6878, 0.7092, 0.6629], ["Si", 0.3729, 0.877, 0.9406], ["O", 0.2846, 0.2003, 0.7616], ["Si", 0.5079, 0.3274, 0.9486], ["Si", 0.2031, 0.5103, 0.7417], ["O", 0.7809, 0.3614, 0.9161], ["Y", 0.183, 0.759, 0.7141], ["O", 0.691, 0.9006, 0.6258], ["O", 0.4413, 0.4782, 0.6909], ["O", 0.9993, 0.9816, 0.7788], ["O", 0.3489, 0.4935, 0.9256], ["O", 0.7761, 0.514, 0.6576]]}, "definitions": "The barrier for holes is the channel's valence edge less the insulator's, and that for electrons is the insulator's conduction edge less the channel's. By our own rule, the glass's valence edge passes over one filled level for every 20 anions, which in oxides usually puts it 0.2 to 0.7 eV under the highest, and with nitrogen can put it further. Its conduction edge passes over up to as many empty levels that are spread over fewer than ten atoms.", "run_times": ["r²SCAN and HSE06 on the channel's crystal (4 atoms): 11 s on 16 vCPUs (Intel Xeon).", "melt, quench and vibrations of the glass with PET-MAD, 6 runs (116 atoms): 2,917 to 3,143 s each on 4 vCPUs (AMD EPYC).", "r²SCAN relaxation of the glass in the DFT code, 6 runs (116 atoms): 120 to 729 s each on 16 vCPUs (AMD EPYC, Intel Xeon).", "levels of the glass in the DFT code, once with HSE06 and twice with dielectric-dependent PBE0, 6 runs (116 atoms): 244 to 573 s each on 16 vCPUs (AMD EPYC, Intel Xeon).", "melt and quench of the insulator on the channel with PET-MAD, 10 runs (293 atoms): 871 to 1,643 s each on 16 vCPUs (AMD EPYC, Intel Xeon).", "r²SCAN relaxation of the stack in the DFT code, 10 runs (383 atoms): 288 to 1,454 s each on 16 vCPUs (AMD EPYC, Intel Xeon)."]}